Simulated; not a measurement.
{"formula": "MgSO4", "space_group": "Pnma", "property": "point defect", "of": {"defect": "interstitial Cu"}, "method": {"name": "r²SCAN supercell at one k-point, searched from several starting structures in PBEsol, relaxed in VASP, given its energies by single points in our DFT code, corrected for its size, and set against HSE06's band edges", "program": "VASP 6.6.1 for the supercells' structures, with our DFT code for their energies, our DFT code for the band edges and the permittivity, our DFT code for the search for higher spins, and pydefect 0.10.1 for the correction", "known_error": "Twenty-nine levels of Ti to Cu, nearly all in tetrahedral semiconductors, were 0.2 eV from measured ones on average, but both in gaps of over 3.5 eV were 0.8 too high; formation energies were 0.5 eV off for Schottky and Frenkel pairs, nearly all in halides, and a like calculation of neutral oxygen vacancies was 0.8 eV off. All those tests but the oxygen vacancies' had VASP's energies for the supercells, and not our DFT code's. For those energies the cells weren't relaxed again in our DFT code, which would usually change the energies only slightly. A capture's relaxation and emission peak are more sensitive to that."}, "notes": ["Charges from +3 to −3 were calculated, in a supercell of 96 atoms whose images lie 10.9 Å apart. There, at one mean-value k-point, away from Γ, VASP relaxed 17 defect structures with PBEsol, and then, with r²SCAN, the best at each charge that the defect held. A relaxation stops, often at its first step in the second functional, once it is predicted to gain under 4 meV more in the first or 8 meV in the second, and that gain is counted. One that runs out of steps may have up to 50 meV left. The size correction (after Kumagai and Oba) uses a static permittivity of 6.6 to 9.5 by axis.", "Where Cu has a partly filled d or f shell, its levels are less sure, since r²SCAN misplaces such a shell.", "A charge more negative than −1 would be unusual for this defect, and isn't counted. Its last electrons may be trapped on the host's atoms beside it. Whether a charge more negative than −1 is stable isn't known, since that turns on an energy that this method can't give.", "The remaining notes are on the crystal's structure and ground state.", "The gap in r²SCAN is typically 20 to 30% too narrow, by our tests."], "caution": "Some of these results are doubtful; see the notes after them.", "values": {"host_band_gap_eV": 7.84, "stable_charges": [2, 1, -1], "further_charges_may_be_stable": true, "transition_levels": [{"charges": "+2/+1", "above_valence_band_eV": 1.96, "below_conduction_band_eV": 5.88}, {"charges": "+1/-1", "above_valence_band_eV": 5.82, "below_conduction_band_eV": 2.03}], "formation_energy_with_fermi_level_at_valence_band_top_eV": {"+2": -3.53, "+1": -1.57, "0": 5.1, "-1": 10.06}, "formation_energy_with_fermi_level_in_mid_gap_eV": 2.35, "growth_for_these_energies": {"favours_the_defect": "most", "chemical_potentials_from_elements_at_0_K_eV": {"Cu": 0.0}, "in_equilibrium_with": ["elemental Cu"]}, "unpaired_electrons": {"+2": 1, "+1": 0, "-1": 0}, "capture_of_a_carrier": {"charge_before": 2, "captures": "electron", "zero_phonon_line_eV": 5.88, "relaxation_energy_eV": 1.46, "mean_phonon_energy_meV": 76, "huang_rhys_factor": 19.2, "classical_barrier_to_nonradiative_capture_eV": 3.36, "emission_peak_if_radiative_eV": 4.42, "emission_width_at_300_K_eV": 0.83}}, "structure": {"cell": {"a": 8.611, "b": 6.66, "c": 4.756}, "sites": [["Mg", "4a", 0, 0, 0], ["S", "4c", 0.1788, 0.25, 0.476], ["O", "4c", 0.1244, 0.25, 0.7728], ["O", "4c", 0.3529, 0.25, 0.4613], ["O", "8d", 0.1249, 0.0674, 0.3367]], "relaxed_in": "r²SCAN", "starting_structure": "a measured one from the Crystallography Open Database"}, "ground_state": {"method": "r²SCAN", "program": "our DFT code", "energy_above_hull_meV_per_atom": 5, "magnetic_order": "none"}, "notes_on_the_results": {"notes": ["Aligned by the mean electrostatic potential, HSE06's valence-band top lies 0.87 eV below r²SCAN's, and its conduction-band bottom 0.37 eV above r²SCAN's, whose gap is 6.59 eV with the supercell's settings. Unless it is said below, a deep level stays put while those edges move, so its depth changes by that edge's shift.", "The formation energies and levels are from single points in our DFT code with r²SCAN, at the same k-point, on the structures that VASP relaxed: the perfect cell's and the defect's at charges of +3, +2, +1, 0, −1, −2 and −3. The elements' energies are our DFT code's too, as the chemical potentials are. The structures, the spins, the orbitals that decide which states count and the relaxation that follows a capture are VASP's. So are r²SCAN's own gap and band edges above, and the energy by which the perfect crystal traps a carrier, which therefore compares only roughly with the energies here.", "The level (+1/−1) takes more than one electron at once (negative U), and there the charge 0 lies 0.86 eV higher.", "At a charge of +1, it has 4 O at 2.12 to 2.20 Å. At a charge of +2, with one unpaired electron and 70% of the atoms' spin on one Cu, it has 5 O at 1.99 to 2.29 Å. At a charge of −1, it has 1 O at 1.93 Å and 1 S at 2.09 Å, and one O atom has moved 1.4 Å away from it. At a charge of −2, with one unpaired electron and 43% of the atoms' spin on one Cu, it has 6 O at 2.31 to 2.57 Å and 1 S at 2.49 Å, and 2 Mg atoms have moved 1.0 to 1.3 Å off their sites. At a charge of −3, it has 2 S at 2.58 to 2.97 Å, 4 Mg at 2.59 to 3.15 Å and 9 O at 2.60 to 3.08 Å, and 2 Mg atoms have moved 1.0 to 1.3 Å off their sites.", "Where a closed shell's last filled and first empty orbitals lay close in energy and were at least partly localised, our DFT code relaxed it in r²SCAN both without spin and as a triplet. For the charge of +3, where they lay 0.06 eV apart, the triplet lies 0.41 eV higher than the closed shell once the spread carriers have moved with the band edges (0.47 eV lower before). So the spin at +3 is unsure in r²SCAN. No state with opposed spins and no net moment was sought.", "For the charge of +3 the higher spin is passed over only for how its spread carriers are counted. With the true, wider gap the defect might hold them otherwise than in r²SCAN, and that spin might then be the lower. So the energy at a charge of +3 turns on that, and isn't settled.", "At a charge of +2 the defect can capture an electron from the conduction-band bottom, which frees 5.88 eV. The atoms then move, by 3.4 amu^½ Å in mass-weighted distance, and give 1.46 eV to phonons, so the emission peaks at 4.42 eV. Of that relaxation, 0.53 eV is the correction for the cell's size, mostly for the ions' polarisation beyond it. The motion and its forces are only those within the cell. By the forces that set off that motion, the phonons' mean energy is 76 meV, and so the Huang–Rhys factor is 19. That makes the band 0.78 eV wide at half its height in the cold, and 0.83 eV at 300 K. The two states' parabolas cross 3.4 eV up, which is the classical barrier to capture without light. Any error in HSE06's gap passes into these energies. Stiff modes rule the phonons' mean energy, so the Huang–Rhys factor is a lower bound. This isn't the light of a transition within Cu's own d or f shells, which wasn't calculated. The electron is taken from its band's edge, though by this method it first traps itself in this crystal, by 2.07 eV, which would lower the zero-phonon line by as much. In our tests in GaN, this method's emission peaks were 0.15 to 0.9 eV too low.", "This method gives each carrier all of its band edge's move from r²SCAN to HSE06, or none of it, though a carrier may really take a part. Carriers that several atoms near the defect share are given none, which may leave the calculated state too low at a charge of +3. So the energy at a charge of +3 turns on that, and isn't settled.", "These numbers aren't settled, and are only for information. With the Fermi level at the valence-band top, the formation energy came out at −3.04 eV at a charge of +3, 16.68 eV at −2 and 23.53 eV at −3. Counted from the valence-band top, the runs put the level (−1/−2) at 6.62 eV and the level (−2/−3) at 6.85 eV.", "With the Fermi level less than 1.77 eV above the valence-band top its energy is below zero, so it would form until it had pushed the Fermi level back.", "Each charge's spin was chosen at a k-point that splits degenerate levels, and in PBEsol unless another came close there or a triplet was run as above, so a higher one may be the true one. Only its likeliest places were calculated, so a lower one may have been missed. Only the nearest neighbours are listed, so longer bonds may be left out. HSE06 often makes so wide a gap too narrow, by a few tenths of an eV or, in the widest, by over 2 eV, so levels may lie further from one edge or both than is given, and one just inside the true gap may be missed. The edges' error also passes into the formation energies of charged states, and of those with a shallow or localised carrier.", "The remaining notes are on the crystal's structure and ground state.", "The crystal lies 5 meV per atom above another structure of this formula, a measured one (COD 2300128) in space group Cmcm."]}, "run_times": {"this_property": ["Our DFT code, r²SCAN single point (24 atoms, 36 k-points): 7 s on 4 vCPUs (Intel Xeon).", "Our DFT code, HSE06 single point with band energies (24 atoms, 24 k-points, bands at 2 k-points): 49 s on 16 vCPUs (Intel Xeon).", "Our DFT code, r²SCAN single point with band energies (24 atoms, 90 k-points, bands at 4 k-points): 18 s on 4 vCPUs (Intel Xeon).", "Our DFT code, r²SCAN DFPT Γ-point phonons, permittivity and Born charges with their ground state (24 atoms, 36 k-points, further k-points of its own for the field's response): 1.9 min on 4 vCPUs (Intel Xeon 6975P-C).", "pydefect, finite-size charge corrections, 24 runs: 2 to 5 s each on 4 vCPUs (AMD EPYC), summing to 60 s.", "Our DFT code, r²SCAN relaxation of a supercell's atoms, to compare its spins, 2 runs (97 atoms, 1 k-point): 4.8 min (3 steps) and 15 min (spin-polarised, 6 steps) on 4 vCPUs (Intel Xeon).", "Our DFT code, r²SCAN single point, 8 runs (1 k-point): from 22 s (96 atoms) to 2.0 min (97 atoms, spin-polarised) on 4 vCPUs (Intel Xeon), summing to 10 min.", "Its runs, timed or not, include those on the perfect crystal, and any on an element, but not those behind its hull of competing phases."]}}